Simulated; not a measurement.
{"formula": "Cs3Sb2I9", "space_group": "P-3m1", "property": "the band gap in the modified Becke–Johnson potential, a semilocal stand-in for a hybrid", "method": {"name": "the mBJ potential, starting from the crystal as relaxed in r²SCAN+rVV10", "program": "VASP 6.6.1", "run_in": "mBJ", "in_general": "Tran and Blaha's potential (2009) is made for gaps. It is self-consistent on the ground state's structure and magnetic order, without spin–orbit coupling. In our tests against measured gaps, it erred by 0.2 eV without bias for 29 common s–p semiconductors, where r²SCAN was 0.55 too low. mBJ averaged 0.7 too low for wide-gap insulators, 0.4 for empty d shells and 1.3 for copper(I). Open d shells can be far off. VASP gives the potential and its levels, and our own scripts find the band edges.", "caveats": ["The authors of mBJ fitted its two parameters to the measured band gaps of 23 solids, and this crystal may have been among them."]}, "values": {"band_gap_in_mBJ_in_eV": 1.67, "excess_of_the_least_direct_gap_over_the_band_gap_in_mBJ_in_eV": 0.02}, "structure": {"cell": {"a": 8.39, "c": 10.364}, "sites": [["Cs", "1a", 0, 0, 0], ["Cs", "2d", "1/3", "2/3", 0.3294], ["Sb", "2d", "1/3", "2/3", 0.8105], ["I", "3e", 0.5, 0, 0], ["I", "6i", 0.1656, 0.8344, 0.6614]], "relaxed_in": "r²SCAN+rVV10", "starting_structure": "a measured one from the Crystallography Open Database"}, "notes_on_the_results": {"notes": ["Band gap in mBJ, by VASP, on the structure that r²SCAN+rVV10 gave: 1.67 eV, indirect, from a point near k = (0.17, 0, 0) to Γ. At their nearest, the two edges' k-points lie 0.14 Å⁻¹ apart. The least direct gap is 1.69 eV, at Γ. Here k is in the reciprocal axes of the conventional cell.", "The potential's strength c, which follows from the cell's mean of |∇ρ|/ρ, is 1.26. Becke and Johnson's own potential has c = 1.", "Band gap in r²SCAN+rVV10 itself, by our DFT code in the ground state: 1.53 eV, indirect, from a point near k = (0.13, 0.07, 0) to Γ."]}, "run_times": {"this_calculation": ["VASP, mBJ ground state and band-edge search (14 atoms, 18 k-points): 5.6 min on 16 vCPUs (Intel Xeon)."]}}